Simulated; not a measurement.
{"material": "amorphous SiO₂/largely crystalline HfO₂ with an oxide layer of 75% Ce and 25% Ac", "family": "dipole layers between amorphous silica and largely crystalline hafnia", "design": {"dopant": "Ac", "codopant": "Ce", "share": 75}, "added_cations_1e14_per_cm2": {"Ac": 1.81, "Ce": 5.44}, "method": "Learned potentials made this structure. NEP89 quenched the two films, and PET-MAD relaxed them, and then, with every mass set to 25 u, melted the middle of the stack at 5000 K, held it at 3200 K for 4.5 ps, cooled it to 1400 K in 9 ps and then to 100 K, and relaxed it. r²SCAN at 500 eV (PAW, Γ point, dipole correction) then relaxed it for up to 12 steps, towards 0.12 eV/Å. Atoms tagged 0 stayed where the potentials put them, and those tagged 2 moved as one body. The undoped stacks' and crystalline oxides' values were calculated beforehand in the DFT code, with the same PAW files. A threshold shift is the vacuum step of a blank, which is the same stack with a layer of HfO₂, less this stack's.", "check_against_measurements": "This method missed its check: for six elements, differences between mean shifts were 0.32 V off, where 0.25 was allowed and predicting no change gives 0.44. That supports a large change's direction, and not its size. The other quantities are unchecked. No measured shift was compared for Ac. No measured shift was compared for Ce.", "limits": "There is no silicon channel, gate metal or fixed charge, and the layer was put at the interface by hand. The potentials have no explicit long-range electrostatics. PET-MAD's energies favour large dipoles more than r²SCAN's do, so it probably exaggerates differences between layers. The slab's free faces can set its gap. The melt's height is fixed by an assumed volume for each oxide, which the added thickness mostly repeats.", "note": "This is one small glass. Its step scatters from glass to glass by 0.6 to 1.2 V, depending on the layer, so only the mean of many is a prediction. A state's shares are as the DFT code divides it among the atoms, and another division would give other shares.", "zero_of_the_shifts": "The blank only adds HfO₂ to HfO₂, which should shift nothing, yet its vacuum step lies 0.26 ± 0.05 V from that of the stack with no layer, for an unknown cause. So the zero of these shifts is unsure by about that much, and those from the blank were mostly more negative than the measured ones.", "threshold_shift_of_all_cells_V": {"mean": -0.595, "standard_error": 0.069, "cells": 121, "mean_from_the_stack_with_no_layer": -0.328}, "r2SCAN": {"vacuum_step_hafnia_less_silica_eV": -1.206, "slab_gap_eV": 0.969, "highest_filled_state_shares": {"O": 0.95, "Si": 0.0, "Hf": 0.05, "Ac": 0.0, "Ce": 0.0}, "lowest_empty_state_shares": {"O": 0.05, "Si": 0.0, "Hf": 0.0, "Ac": 0.0, "Ce": 0.94}, "threshold_shift_V": -0.718, "largest_force_left_eV_per_angstrom": 0.087, "dopants": {"Ac": {"effective_coordination_number": 6.39, "oxygen_bond_angstrom": 2.604, "share_of_its_oxygens_on_Si": 0.46, "share_of_its_oxygens_on_Hf": 0.46}, "Ce": {"effective_coordination_number": 5.17, "oxygen_bond_angstrom": 2.259, "share_of_its_oxygens_on_Si": 0.46, "share_of_its_oxygens_on_Hf": 0.46}}, "Si_O_Si_bridges": 41, "oxygens_on_one_Si": 14, "O_O_bonds": 0}, "structure_from_the_learned_potentials": {"cell_angstrom": [10.5, 10.5, 30.0], "elements": "O O O O O Si O Si O O O O Si O Si O Si O Si O O O O Si O Si Si Si O Si O O O Si O Si Si O Si Si O O Si O O Si O Si O O O O O O O Si Si O O O O Si O O O O O O Si O O Si O O O O Hf O Hf Hf Hf Hf O O O O O O O Hf O O O O O O Hf O Hf Hf O O O O O O Hf O O O O Hf O Hf O O O Hf O Hf O O O O Hf O O O O O Hf Hf Hf O O Hf Hf O O Hf O Hf Hf Hf O O Ac Ce O O O Ac Ce Ce Ce O O O O O Ce O O O O O Ce", "tags": "11101000101010011001111111101001000111111101001000110011101000000100001011211122222121222121112122121111212211212121222222112212221211111211211211111111111111111111111", "positions_angstrom": [[5.703, 4.283, 12.277], [2.846, 7.653, 10.052], [6.583, 7.344, 12.729], [7.817, 4.798, 8.208], [0.144, 4.989, 18.319], [1.522, 1.25, 6.457], [5.402, 3.393, 7.951], [4.64, 0.647, 6.588], [8.063, 0.971, 14.194], [2.52, 8.545, 5.637], [4.216, 4.262, 9.992], [1.077, 5.396, 6.938], [5.245, 0.257, 9.772], [9.558, 6.74, 8.169], [8.636, 4.002, 7.052], [9.358, 0.939, 9.223], [4.244, 7.979, 10.854], [3.071, 0.876, 6.343], [10.462, 2.067, 8.811], [3.778, 8.647, 12.262], [8.997, 9.076, 13.816], [7.464, 6.54, 10.06], [0.637, 9.372, 12.245], [9.9, 5.476, 11.906], [8.66, 2.342, 11.255], [9.562, 9.186, 12.274], [0.948, 6.389, 14.278], [1.106, 8.886, 6.354], [8.36, 5.668, 12.442], [4.436, 5.568, 5.956], [0.708, 10.421, 5.894], [0.578, 2.702, 10.168], [4.964, 9.688, 5.955], [10.241, 6.297, 6.75], [1.336, 2.779, 5.852], [7.748, 9.898, 14.513], [3.277, 4.763, 13.749], [6.814, 0.751, 9.982], [4.541, 4.968, 11.389], [8.315, 0.924, 10.46], [10.203, 6.048, 15.248], [9.745, 5.34, 10.284], [2.011, 4.146, 6.484], [8.662, 10.334, 11.57], [1.316, 8.785, 7.981], [4.153, 4.334, 8.436], [4.525, 1.034, 11.02], [5.995, 3.208, 6.427], [0.04, 7.7, 5.972], [4.352, 5.691, 7.577], [4.295, 5.989, 14.026], [7.926, 9.595, 16.066], [7.597, 3.036, 6.321], [9.241, 5.176, 6.082], [2.711, 10.172, 9.702], [10.269, 2.607, 11.569], [7.677, 6.977, 11.631], [9.753, 3.099, 7.793], [9.015, 7.885, 11.476], [5.626, 4.54, 5.562], [3.855, 8.33, 7.876], [4.02, 8.399, 6.246], [4.667, 7.1, 5.51], [5.421, 1.825, 5.823], [1.115, 1.322, 8.002], [5.205, 9.107, 10.103], [2.792, 3.655, 7.837], [5.012, 0.698, 8.173], [2.661, 8.774, 8.898], [3.067, 4.83, 5.442], [3.115, 4.691, 12.146], [8.626, 5.834, 9.138], [5.672, 0.715, 20.887], [4.332, 1.872, 18.106], [2.247, 2.133, 24.557], [9.333, 10.197, 18.97], [0.537, 2.611, 17.473], [5.852, 5.875, 20.962], [7.496, 8.531, 24.13], [2.245, 5.944, 23.034], [0.496, 8.532, 24.132], [0.497, 3.28, 24.132], [7.497, 7.058, 22.742], [4.524, 6.391, 18.876], [0.496, 9.782, 22.547], [2.267, 0.799, 20.844], [0.497, 1.809, 22.742], [5.747, 7.386, 24.556], [0.497, 4.532, 22.549], [4.008, 4.984, 20.341], [9.244, 9.825, 24.503], [3.592, 9.593, 16.12], [6.896, 0.555, 18.113], [6.958, 4.759, 18.548], [9.245, 2.133, 24.556], [1.149, 0.733, 18.047], [3.997, 8.531, 24.133], [7.495, 1.808, 22.742], [0.448, 0.674, 19.963], [5.746, 5.944, 23.034], [9.996, 8.087, 17.201], [1.853, 5.036, 14.425], [2.752, 3.436, 19.922], [0.434, 6.425, 12.7], [2.246, 7.384, 24.558], [5.844, 8.57, 17.811], [5.745, 0.695, 23.031], [9.246, 7.384, 24.557], [5.248, 4.475, 16.666], [4.088, 10.06, 19.126], [3.994, 4.53, 22.551], [0.589, 4.541, 20.26], [7.496, 9.782, 22.546], [9.454, 6.146, 17.103], [3.994, 9.781, 22.548], [2.145, 3.436, 16.848], [2.244, 9.826, 24.506], [2.245, 0.696, 23.032], [0.496, 7.059, 22.743], [9.246, 0.696, 23.031], [5.746, 2.135, 24.556], [5.745, 4.576, 24.508], [7.899, 7.034, 18.192], [9.211, 5.15, 20.758], [7.496, 3.28, 24.132], [3.996, 1.808, 22.743], [7.379, 3.449, 14.445], [3.996, 7.057, 22.746], [7.494, 4.531, 22.549], [2.243, 4.575, 24.509], [7.275, 4.329, 20.463], [9.246, 5.945, 23.033], [7.563, 0.58, 20.12], [10.276, 3.98, 12.443], [7.731, 2.567, 19.554], [3.99, 3.03, 16.371], [3.977, 1.73, 20.096], [9.246, 4.574, 24.505], [7.12, 9.042, 19.942], [4.982, 10.449, 17.324], [5.746, 9.826, 24.505], [8.093, 9.014, 17.942], [6.07, 6.376, 17.447], [3.996, 3.28, 24.133], [9.168, 3.126, 16.747], [5.375, 1.552, 15.89], [5.601, 1.754, 13.262], [2.389, 0.177, 11.845], [9.282, 0.937, 21.044], [5.295, 3.369, 20.399], [0.32, 1.498, 15.645], [1.021, 9.632, 16.027], [9.437, 2.572, 14.479], [5.15, 8.484, 20.081], [4.396, 8.347, 14.363], [5.768, 7.203, 15.588], [2.152, 5.778, 20.856], [6.196, 9.772, 14.04], [1.782, 7.713, 14.689], [3.352, 0.499, 13.543], [7.089, 2.913, 17.389], [4.877, 6.512, 11.025], [3.889, 3.367, 14.346], [7.689, 5.564, 16.158], [0.398, 1.592, 12.618], [0.215, 2.62, 19.558], [6.61, 5.476, 14.203]]}, "structure_after_r2SCAN": {"cell_angstrom": [10.5, 10.5, 30.0], "elements": "O O O O O Si O Si O O O O Si O Si O Si O Si O O O O Si O Si Si Si O Si O O O Si O Si Si O Si Si O O Si O O Si O Si O O O O O O O Si Si O O O O Si O O O O O O Si O O Si O O O O Hf O Hf Hf Hf Hf O O O O O O O Hf O O O O O O Hf O Hf Hf O O O O O O Hf O O O O Hf O Hf O O O Hf O Hf O O O O Hf O O O O O Hf Hf Hf O O Hf Hf O O Hf O Hf Hf Hf O O Ac Ce O O O Ac Ce Ce Ce O O O O O Ce O O O O O Ce", "tags": "11101000101010011001111111101001000111111101001000110011101000000100001011211122222121222121112122121111212211212121222222112212221211111211211211111111111111111111111", "positions_angstrom": [[5.657, 4.424, 12.325], [2.869, 7.678, 10.06], [6.619, 7.457, 12.708], [7.817, 4.798, 8.208], [0.182, 5.487, 18.276], [1.522, 1.25, 6.457], [5.402, 3.393, 7.951], [4.64, 0.647, 6.588], [8.057, 1.237, 14.022], [2.52, 8.545, 5.637], [4.224, 4.318, 10.002], [1.077, 5.396, 6.938], [5.23, 0.349, 9.782], [9.558, 6.74, 8.169], [8.636, 4.002, 7.052], [9.325, 0.982, 9.226], [4.276, 8.061, 10.83], [3.071, 0.876, 6.343], [10.462, 2.067, 8.811], [3.774, 8.735, 12.214], [8.972, 9.273, 13.757], [7.469, 6.543, 10.058], [0.574, 9.488, 12.065], [9.926, 5.568, 11.9], [8.699, 2.453, 11.245], [9.502, 9.303, 12.199], [0.943, 6.736, 14.228], [1.106, 8.886, 6.354], [8.386, 5.736, 12.453], [4.436, 5.568, 5.956], [0.708, 10.421, 5.894], [0.599, 2.71, 10.161], [4.964, 9.688, 5.955], [10.241, 6.297, 6.75], [1.336, 2.779, 5.852], [7.786, 10.178, 14.458], [3.229, 5.056, 13.732], [6.756, 0.957, 10.014], [4.535, 5.092, 11.37], [8.276, 1.056, 10.453], [10.212, 6.524, 15.243], [9.756, 5.376, 10.288], [2.011, 4.146, 6.484], [8.557, 10.42, 11.526], [1.316, 8.785, 7.981], [4.153, 4.334, 8.436], [4.452, 1.102, 11.018], [5.995, 3.208, 6.427], [0.04, 7.7, 5.972], [4.352, 5.691, 7.577], [4.256, 6.268, 14.022], [8.095, 10.034, 16.021], [7.597, 3.036, 6.321], [9.241, 5.176, 6.082], [2.706, 10.181, 9.686], [10.309, 2.677, 11.578], [7.689, 7.022, 11.609], [9.753, 3.099, 7.793], [8.982, 7.975, 11.434], [5.626, 4.54, 5.562], [3.855, 8.33, 7.876], [4.02, 8.399, 6.246], [4.667, 7.1, 5.51], [5.421, 1.825, 5.823], [1.115, 1.322, 8.002], [5.237, 9.2, 10.103], [2.792, 3.655, 7.837], [5.012, 0.698, 8.173], [2.661, 8.774, 8.898], [3.067, 4.83, 5.442], [3.086, 4.947, 12.126], [8.626, 5.834, 9.138], [5.728, 1.324, 20.844], [4.384, 2.36, 18.122], [2.276, 2.782, 24.51], [9.354, 10.714, 18.959], [0.54, 3.047, 17.473], [5.886, 6.499, 20.902], [7.526, 9.18, 24.082], [2.274, 6.594, 22.987], [0.525, 9.181, 24.085], [0.526, 3.93, 24.085], [7.526, 7.707, 22.694], [4.527, 6.922, 18.82], [0.525, 10.432, 22.5], [2.315, 1.396, 20.82], [0.526, 2.459, 22.695], [5.776, 8.035, 24.509], [0.526, 5.182, 22.502], [4.02, 5.543, 20.324], [9.273, 10.474, 24.456], [3.595, 9.913, 16.22], [6.93, 1.048, 18.043], [6.927, 5.259, 18.516], [9.274, 2.782, 24.508], [1.171, 1.194, 18.061], [4.026, 9.18, 24.086], [7.524, 2.457, 22.694], [0.482, 1.177, 19.984], [5.775, 6.594, 22.987], [10.039, 8.526, 17.279], [1.819, 5.37, 14.426], [2.791, 4.004, 19.892], [0.409, 6.597, 12.664], [2.275, 8.033, 24.511], [5.897, 9.053, 17.768], [5.774, 1.344, 22.984], [9.275, 8.033, 24.51], [5.259, 4.894, 16.601], [4.147, 10.512, 19.154], [4.023, 5.18, 22.504], [0.63, 5.076, 20.218], [7.525, 10.431, 22.499], [9.47, 6.61, 17.088], [4.023, 10.43, 22.501], [2.145, 3.85, 16.837], [2.273, 10.475, 24.459], [2.274, 1.345, 22.985], [0.526, 7.708, 22.696], [9.275, 1.345, 22.984], [5.775, 2.784, 24.509], [5.774, 5.226, 24.461], [7.894, 7.507, 18.129], [9.238, 5.68, 20.676], [7.525, 3.929, 24.085], [4.025, 2.458, 22.696], [7.33, 3.679, 14.671], [4.025, 7.706, 22.698], [7.523, 5.181, 22.502], [2.272, 5.225, 24.462], [7.306, 4.875, 20.432], [9.276, 6.594, 22.986], [7.596, 1.108, 20.068], [10.343, 4.077, 12.437], [7.739, 3.107, 19.495], [3.98, 3.441, 16.368], [4.027, 2.308, 20.111], [9.275, 5.223, 24.458], [7.15, 9.56, 19.905], [4.996, 10.901, 17.333], [5.776, 10.475, 24.458], [8.149, 9.496, 17.926], [6.07, 6.86, 17.403], [4.025, 3.929, 24.086], [9.185, 3.578, 16.732], [5.258, 1.894, 15.85], [5.536, 1.947, 13.297], [2.362, 0.22, 11.797], [9.297, 1.528, 20.994], [5.329, 3.953, 20.425], [0.269, 1.896, 15.649], [1.049, 10.034, 16.07], [9.355, 2.878, 14.483], [5.194, 8.932, 20.046], [4.258, 8.742, 14.368], [5.72, 7.558, 15.545], [2.179, 6.369, 20.802], [6.209, 10.006, 14.092], [1.808, 8.07, 14.572], [3.359, 0.386, 13.613], [7.115, 3.442, 17.337], [4.943, 6.609, 10.983], [3.797, 3.648, 14.344], [7.692, 5.944, 16.143], [0.436, 1.675, 12.633], [0.283, 3.136, 19.544], [6.513, 5.782, 14.254]]}, "run_times": ["melt and quench of 2 cells with the learned potential PET-MAD, 64 runs (167 atoms): 2,176 to 5,663 s each on 4 vCPUs (AMD EPYC, Intel Xeon).", "r²SCAN relaxation, 126 runs (167 atoms): 623 to 8,731 s each on 16 vCPUs (AMD EPYC, Intel Xeon).", "HSE06 single point, 4 runs (167 atoms): 1,169 to 1,828 s each on 16 vCPUs (AMD EPYC, Intel Xeon).", "r²SCAN relaxation, with no result as it passed its time limit: 21,604 s on 16 vCPUs (Intel Xeon)."]}